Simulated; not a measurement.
{"formula": "K3Ag2PbF9", "space_group": "P-3m1", "property": "band gap", "method": {"name": "HSE06, without phonons or spin–orbit coupling", "program": "dft", "known_error": "In our tests HSE06 left no gap in two magnets that are measured to have one of about 1 eV or more."}, "notes": ["The calculation keeps the crystal's symmetry, so it could miss a gap that needs orbitals or charges to order, or atoms to pair.", "The remaining notes are on the crystal's structure and ground state.", "Without a U, r²SCAN can turn an insulating oxide or halide with moments into a metal.", "r²SCAN can give a metal moments that are too large, or that the real one lacks, and can choose the wrong order."], "caution": "The crystal's structure or ground state is in some doubt; see the notes after the results.", "structure": {"cell": {"a": 6.222, "c": 8.007}, "sites": [["K", "1a", 0, 0, 0], ["K", "2d", "1/3", "2/3", 0.2573], ["Ag", "2d", "1/3", "2/3", 0.8316], ["Pb", "1b", 0, 0, 0.5], ["F", "3e", 0.5, 0, 0], ["F", "6i", 0.1614, 0.8386, 0.6732]], "relaxed_in": "r²SCAN", "starting_structure": "a calculated one from the Alexandria database"}, "values": {"band_gap_eV": 0.0, "sizes_of_the_largest_moments_within_atomic_spheres_μB": {"Ag": 0.22}}, "ground_state": {"method": "r²SCAN", "program": "dft", "energy_above_hull_meV_per_atom": 66, "band_gap_eV": 0.0, "band_gap_with_spin_orbit_eV": 0.0, "magnetic_order": "antiferromagnetic", "kind_of_order_is_decided_in_this_method": false}, "notes_on_the_results": {"notes": ["The bands touch, cross or nearly do, so any gap is under 0.05 eV.", "The band edges aren't followed once the gap has closed, so how far the bands overlap or have crossed is unknown.", "The remaining notes are on the crystal's structure and ground state.", "The magnetic order is undecided, since the lowest states are too close to rank with confidence."]}, "run_times": {"this_property": ["HSE06 single point with band energies (30 atoms, 36 k-points, bands at 5 k-points, spin-polarised): 7.7 min on 32 vCPUs (Intel Xeon).", "PBEsol+U single point (30 atoms, 9 k-points, spin-polarised): 16 s on 4 vCPUs (Intel Xeon).", "HSE06 single point (30 atoms, 36 k-points, spin-polarised): 5.0 min on 16 vCPUs (AMD EPYC).", "Together these used 5.4 vCPU-hours."]}}